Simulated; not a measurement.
{"formula": "LaAg2ZnF8", "space_group": "P-1", "property": "band gap", "method": {"name": "HSE06, without phonons or spin–orbit coupling", "program": "dft", "known_error": "In our tests HSE06 and r²SCAN disagreed on which magnets are half-metals, as on Co₂MnSi and Co₂FeSi, and we have no test of one spin's gap against measurement."}, "notes": ["HSE06 exaggerates a metal's splitting of the spins, and can make a half-metal of one that really has no such gap, or no moments.", "The calculation keeps the crystal's symmetry, so it could miss a gap that needs orbitals or charges to order, or atoms to pair.", "The remaining notes are on the crystal's structure and ground state.", "Without a U, r²SCAN can turn an insulating oxide or halide with moments into a metal.", "r²SCAN can give a metal moments that are too large, or that the real one lacks, and can choose the wrong order."], "caution": "The crystal's structure or ground state is in some doubt; see the notes after the results.", "structure": {"cell": {"a": 4.219, "b": 5.431, "c": 7.451, "alpha": 93.69, "beta": 90.57, "gamma": 89.37}, "sites": [["Ag", "2i", 0.4854, 0.5072, 0.2743], ["La", "1a", 0, 0, 0], ["Zn", "1b", 0, 0, 0.5], ["F", "2i", 0.0951, 0.2223, 0.2848], ["F", "2i", 0.1025, 0.2322, 0.744], ["F", "2i", 0.3698, 0.7811, 0.4908], ["F", "2i", 0.4712, 0.7552, 0.9761]], "relaxed_in": "r²SCAN", "starting_structure": "a calculated one from the Alexandria database"}, "values": {"band_gap_eV": 0.0, "gap_of_one_spin_eV": 5.09, "sizes_of_the_largest_moments_within_atomic_spheres_μB": {"Ag": 0.33}}, "ground_state": {"method": "r²SCAN", "program": "dft", "energy_above_hull_meV_per_atom": 111, "band_gap_eV": 0.0, "magnetic_order": "ferromagnetic", "kind_of_order_is_decided_in_this_method": false}, "notes_on_the_results": {"notes": ["It is a half-metal in HSE06: the majority spin has a gap of 5.09 eV, with the Fermi level about 1.5 eV above the gap's lower edge.", "In r²SCAN it is a half-metal too.", "The remaining notes are on the crystal's structure and ground state.", "The magnetic order is undecided, since the lowest states are too close to rank with confidence.", "The ground state's Fermi level lies about 0.2 eV above a gap of about 0.4 eV, with 1 electron between them for every 12 atoms, and about 0.2 eV below a gap of about 2.8 eV, with 1 hole between them for every 12 atoms."]}, "run_times": {"this_property": ["HSE06 single point with band energies, 2 runs (12 atoms, 96 k-points, bands at 10 k-points, spin-polarised): 78 s to 1.9 min each on 16 vCPUs (AMD EPYC).", "PBEsol+U single point, 2 runs (12 atoms, 18 k-points, spin-polarised): 8 to 9 s each on 4 vCPUs (AMD EPYC).", "PBEsol+U search for the lowest filling of the orbitals (12 atoms, 18 k-points, spin-polarised, light settings): 32 s on 4 vCPUs (AMD EPYC).", "Together these used 54 vCPU-minutes."]}}